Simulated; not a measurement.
{"formula": "RbAu(SeO4)2", "space_group": "C2/m", "property": "Mössbauer parameters", "of": {"nucleus": "197Au"}, "method": {"name": "r²SCAN", "program": "dft", "known_error": "Those of linear gold(I) were 11 to 38% too small, and those of square-planar gold(III) up to 1.9 mm/s off, most of all where the measured one is near zero."}, "notes": ["Spin–orbit coupling is left out, which can move the gradients at and beside Au. In our tests it moved some heavy elements' by next to nothing, and Bi's in Bi₂Se₃ by over half.", "The remaining notes are on the crystal's structure and ground state.", "In our tests on compounds of Rh, Ir, Pd, Pt or Au with oxygen or a halogen, the gap in r²SCAN was typically 30 to 50% narrower than HSE06's, which may itself be too wide."], "values": {"sites": {"Au": {"isomer_shift_mm_per_s": null, "quadrupole_splitting_mm_per_s": -0.57, "Vzz_1e21_V_per_m2": -5.32, "asymmetry": 0.25, "Vzz_axis": "at 66° to its shortest bond (to O)"}}}, "structure": {"cell": {"a": 10.772, "b": 5.27, "c": 7.485, "beta": 116.6}, "sites": [["Rb", "2a", 0, 0, 0], ["Au", "2d", 0, 0.5, 0.5], ["Se", "4i", 0.1991, 0, 0.6552], ["O", "4i", 0.1739, 0, 0.4264], ["O", "4i", 0.3557, 0, 0.8302], ["O", "8j", 0.117, 0.2486, 0.7062]], "relaxed_in": "r²SCAN", "starting_structure": "a measured one from the Crystallography Open Database"}, "ground_state": {"method": "r²SCAN", "program": "dft", "energy_above_hull_meV_per_atom": 0, "magnetic_order": "none"}, "notes_on_the_results": {"notes": ["The parameters are for atoms at rest. Velocities are for the γ ray of 77.3 keV. The splitting has the sign of eQVzz, for the ground level's tabulated quadrupole moment Q of +547 mb (Stone, IAEA, INDC(NDS)-0833, 2021).", "At Au the isomer shift comes out as −0.05 mm/s.", "By Löwdin's projections in the DFT code, Au's d orbitals hold 8.96 electrons, and dxy + dx²−y² − (dxz + dyz)/2 − dz² is −0.37, with z along the axis of Vzz. These counts move charge from anions to cations, so they compare only between sites with like neighbours, and to about 0.03 electron. A positive imbalance makes Vzz more positive, but uneven p orbitals, which aren't counted, often outweigh it.", "The isomer shift is against a source in Pt, from the density at the nucleus by a straight line that is fitted to the measured shifts of 12 sites. It misses those by nearly a fifth of their range, so the shift isn't given as a value."]}, "run_times": {"this_property": ["r²SCAN single point with electric field gradients (12 atoms, 192 k-points): 21 s on 4 vCPUs (Intel Xeon).", "r²SCAN single point (12 atoms, 192 k-points): 17 s on 4 vCPUs (AMD EPYC).", "Together these used 2.5 vCPU-minutes."]}}